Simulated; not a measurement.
{"formula": "NaCdInCl6", "space_group": "P-31c", "property": "Bader charges", "method": {"name": "r²SCAN+rVV10, with Bader's analysis of the density", "program": "our DFT code", "known_error": "In our tests on over 100 crystals, our DFT code's and VASP's mean charges of an element differed by 0.01 e in the median, and by about 0.3 e at most, in perchlorates, where our DFT code's match a calculation with all the electrons."}, "notes": ["A Bader charge is not an oxidation state: in a salt it's usually smaller, and in an alloy it also counts how the atoms share the space.", "Our own script averages the atoms' charges, and gives any maximum of the density on a bond between two like atoms of a non-metal or metalloid to those atoms.", "The remaining notes are on the crystal's structure and ground state.", "The gap of a halide in r²SCAN+rVV10 is typically 25 to 35% too narrow, by our tests."], "values": {"mean_charges_e": {"Na": 0.89, "Cd": 1.23, "In": 1.76, "Cl": -0.65}, "mean_basin_volumes_Å3": {"Na": 9.4, "Cd": 15.7, "In": 13.5, "Cl": 31.0}}, "structure": {"cell": {"a": 6.572, "c": 12.047}, "sites": [["Na", "2b", 0, 0, 0], ["Cd", "2c", "1/3", "2/3", 0.25], ["In", "2d", "2/3", "1/3", 0.25], ["Cl", "12i", 0.0113, 0.359, 0.6296]], "relaxed_in": "r²SCAN+rVV10", "starting_structure": "a calculated one from the Alexandria database"}, "ground_state": {"method": "r²SCAN+rVV10", "program": "our DFT code", "energy_above_hull_meV_per_atom": 0, "magnetic_order": "none"}, "run_times": {"this_property": ["Our DFT code, r²SCAN+rVV10 single point with Bader charges (18 atoms, 108 k-points): 16 s on 16 vCPUs (Intel Xeon)."]}}